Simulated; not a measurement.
{"formula": "Mn4O7F", "space_group": "P1", "property": "electric field gradients and quadrupole couplings", "method": {"name": "r²SCAN+U (U = 1.7 eV on Mn)", "program": "dft", "known_error": "In our tests on 74 crystals, none a known magnet or with a U, 83 quadrupole couplings lay typically 10% from the measured ones, but small ones can be far off, and in four salts with nearly degenerate d orbitals Fe's Mössbauer splittings were mostly 1.6 to 3 times too large."}, "notes": ["The gradients are for atoms at rest. Vzz is the tensor's principal value of largest size. A coupling is the size of eQVzz/h, for the isotope's tabulated quadrupole moment Q (Stone, IAEA, INDC(NDS)-0833, 2021). A site's number counts its element's sites in the structure's order.", "The gradients are those of the magnetic state, whose order, uneven filling of the orbitals or slight distortion can give a site a gradient or an asymmetry that the structure's symmetry forbids. Where it makes a site's atoms differ, the largest is given. An NQR line leaves out the hyperfine field of that order, which would split it.", "The remaining notes are on the crystal's structure and ground state.", "r²SCAN+U can choose the wrong magnetic order, or give one to a crystal that really has none."], "caution": "Some of these results are doubtful; see the notes after them.", "structure": {"cell": {"a": 4.399, "b": 4.859, "c": 5.397, "alpha": 89.51, "beta": 88.32, "gamma": 89.4}, "sites": [["Mn", "1a", 0, 0, 0], ["Mn", "1a", 0.0041, 0.4826, 0.6939], ["Mn", "1a", 0.5083, 0.9791, 0.4996], ["Mn", "1a", 0.5191, 0.4758, 0.2227], ["O", "1a", 0.2459, 0.157, 0.746], ["O", "1a", 0.2771, 0.1563, 0.2453], ["O", "1a", 0.2832, 0.6539, 0.47], ["O", "1a", 0.7306, 0.3021, 0.463], ["O", "1a", 0.7495, 0.8093, 0.2463], ["O", "1a", 0.7799, 0.8198, 0.7471], ["O", "1a", 0.7801, 0.3178, 0.9726], ["F", "1a", 0.2562, 0.6684, 0.985]], "relaxed_in": "r²SCAN+U (U = 1.7 eV on Mn)", "starting_structure": "a calculated one from the Materials Project"}, "values": {"sites": {"Mn1": {"Vzz_1e21_V_per_m2": 3.37, "asymmetry": 0.51, "Vzz_axis": "towards a neighbouring F", "isotope": "55Mn", "quadrupole_coupling_size_MHz": 26.9, "highest_NQR_line_MHz": 7.72}, "Mn2": {"Vzz_1e21_V_per_m2": -2.71, "asymmetry": 0.68, "Vzz_axis": "at 72° to its shortest bond (to O)", "isotope": "55Mn", "quadrupole_coupling_size_MHz": 21.6, "highest_NQR_line_MHz": 6.02}, "Mn3": {"Vzz_1e21_V_per_m2": -2.97, "asymmetry": 0.65, "Vzz_axis": "towards a neighbouring O", "isotope": "55Mn", "quadrupole_coupling_size_MHz": 23.7, "highest_NQR_line_MHz": 6.64}, "Mn4": {"Vzz_1e21_V_per_m2": 2.32, "asymmetry": 0.81, "Vzz_axis": "along its bonds to F and O", "isotope": "55Mn", "quadrupole_coupling_size_MHz": 18.5, "highest_NQR_line_MHz": 5.05}, "O1": {"Vzz_1e21_V_per_m2": -10.2, "asymmetry": 0.49, "isotope": "17O", "quadrupole_coupling_size_MHz": 6.29, "highest_NQR_line_MHz": 1.81}, "O2": {"Vzz_1e21_V_per_m2": -12.2, "asymmetry": 0.28, "isotope": "17O", "quadrupole_coupling_size_MHz": 7.53, "highest_NQR_line_MHz": 2.23}, "O3": {"Vzz_1e21_V_per_m2": -10.6, "asymmetry": 0.19, "isotope": "17O", "quadrupole_coupling_size_MHz": 6.56, "highest_NQR_line_MHz": 1.95}, "O4": {"Vzz_1e21_V_per_m2": -12.5, "asymmetry": 0.32, "isotope": "17O", "quadrupole_coupling_size_MHz": 7.74, "highest_NQR_line_MHz": 2.28}, "O5": {"Vzz_1e21_V_per_m2": -10.8, "asymmetry": 0.26, "isotope": "17O", "quadrupole_coupling_size_MHz": 6.7, "highest_NQR_line_MHz": 1.99}, "O6": {"Vzz_1e21_V_per_m2": -12.0, "asymmetry": 0.32, "isotope": "17O", "quadrupole_coupling_size_MHz": 7.45, "highest_NQR_line_MHz": 2.19}, "O7": {"Vzz_1e21_V_per_m2": -11.2, "asymmetry": 0.44, "isotope": "17O", "quadrupole_coupling_size_MHz": 6.93, "highest_NQR_line_MHz": 2.01}, "F": {"Vzz_1e21_V_per_m2": 10.5, "asymmetry": 0.9}}}, "ground_state": {"method": "r²SCAN+U", "program": "dft", "energy_above_hull_meV_per_atom": 54, "magnetic_order": "ferromagnetic"}, "notes_on_the_results": {"notes": ["By Löwdin's projections, Mn1's d orbitals hold 4.92 electrons, and dxy + dx²−y² − (dxz + dyz)/2 − dz² is +0.08, with z along the axis of Vzz; Mn2's d orbitals hold 4.98 electrons, and dxy + dx²−y² − (dxz + dyz)/2 − dz² is −0.28, with z along the axis of Vzz; Mn3's d orbitals hold 4.93 electrons, and dxy + dx²−y² − (dxz + dyz)/2 − dz² is −0.01, with z along the axis of Vzz. These counts move charge from anions to cations, so they compare only between sites with like neighbours, and to about 0.03 electron. A positive imbalance makes Vzz more positive, but uneven p orbitals, which aren't counted, often outweigh it.", "At O1, O2, O3, O4, O5, O6, O7 and F, a coarser mesh of k-points may change the gradient by up to a quarter, or by 0.04 × 10²¹ V/m² where it is small.", "Where the asymmetry is near 1, Vzz's sign and axis say little.", "The remaining notes are on the crystal's structure and ground state.", "The electrons with a U may settle in several states, and this is the lowest that a search found in this cell.", "The crystal comes out as a metal with its U, which suits insulators: a U favours moments, and an order of charges or orbitals that would open a gap can be missed."]}, "run_times": {"this_property": ["r²SCAN+U single point with electric field gradients, 2 runs (12 atoms, spin-polarised): 94 s (756 k-points) and 4.8 min (1,680 k-points) on 16 vCPUs.", "r²SCAN+U single point (12 atoms, 756 k-points, spin-polarised): 84 s on 16 vCPUs (AMD EPYC).", "Together these used 2.1 vCPU-hours."]}}